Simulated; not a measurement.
{"formula": "C12H14N2O7S", "space_group": "P-1", "property": "relaxed structure and formation energy", "method": {"name": "r²SCAN+rVV10", "program": "dft", "known_error": "On molecular and organic crystals with hydrogen in our tests, none with a Hubbard U, it put 14 formation energies 0.1 eV per atom below their measured enthalpies, and made volumes 5% too small, on average. Its competing phases and elements may have used any of our builds. Put on one zero, their energies agreed within 0.13 meV per atom in nine of ten, but about one magnetic run in fifty ended in another state."}, "notes": ["The hull is built from a list of measured and predicted phases of these elements, in the same method. Most of those were relaxed by a learned potential and then loosely by DFT, which in a few left the potential's cell as it was.", "The formation energy leaves out zero-point energy, which matters with so much hydrogen, and in our tests those of compounds rich in N–H bonds lay 0.06 to 0.19 eV per atom below their measured enthalpies.", "The cohesive energy is relative to free atoms, and not to free molecules.", "An organic compound can lie far above the hull and still keep, since its bonds change only over high barriers.", "The groups are judged by their atoms' distances, and leave out bonds to metals.", "A label such as C1 counts that element's sites, in the structure's order.", "The formation energy is relative to graphite, H₂ molecules, O₂ molecules, N₂ molecules and orthorhombic S₈.", "Our list of phases has no other structure of this formula, so none was compared.", "In a crystal of molecules, the gap in r²SCAN+rVV10 was typically 35 to 45% narrower than by G₀W₀ in our tests."], "values": {"formation_energy_eV_per_atom": -0.476, "energy_above_hull_meV_per_atom": 175, "cohesive_energy_eV_per_atom": 4.86, "band_gap_eV": 2.5, "gap_is_direct": false, "least_direct_gap_eV": 2.51, "density_g_per_cm3": 1.66, "volume_Å3_per_atom": 9.18, "magnetic_order": "none", "covalent_groups_of_non_metals_per_formula_unit": {"C5H7N2": 1, "C7H5O6S": 1, "H2O": 1}, "dimensions_of_bonding": 0, "is_polar": false, "nearest_neighbours_Å": {"H–O": 0.97, "H–N": 1.01, "C–H": 1.08, "C–O": 1.23, "C–N": 1.34, "C–C": 1.38, "O–S": 1.46}, "neighbours": {"C1 and C2": "1 H at 1.08 Å, 1 N at 1.34 Å and 1 C at 1.38 to 1.40 Å (N–C–C 118 to 120°)", "C3": "1 O at 1.34 Å and 2 C at 1.40 and 1.41 Å", "C4": "2 O at 1.23 and 1.32 Å (123° apart) and 1 C at 1.46 Å", "C5, C8, C9, C10 and C12": "1 H at 1.08 to 1.09 Å and 2 C at 1.38 to 1.41 Å (C–C–C 120 to 121°)", "C6": "1 N at 1.36 Å and 2 C at 1.40 and 1.41 Å", "C7": "3 C (1 at 1.39, 1 at 1.41 and 1 at 1.46 Å)", "C11": "2 C at 1.38 and 1.40 Å (121° apart) and 1 S at 1.76 Å", "H1 and H4": "1 O at 0.97 to 0.98 Å, facing 1 O at 1.76 to 1.85 Å (O–H···O 168 to 174°)", "H2": "1 N at 1.04 Å, facing 1 O at 1.71 Å (N–H···O 156°)", "H3, H6, H7, H10, H11, H13 and H14": "1 C at 1.08 to 1.09 Å", "H5 and H9": "1 O at 1.00 Å, facing 1 O at 1.62 to 1.67 Å (O–H···O 149 to 163°)", "H8": "1 N at 1.01 Å, facing 1 O at 2.08 Å (N–H···O 171°)", "H12": "1 N at 1.01 Å, facing 1 O at 1.99 Å (N–H···O 160°)", "O1": "2 H at 0.97 and 0.98 Å (106° apart)", "O2 and O5": "1 H at 1.00 Å and 1 C at 1.32 to 1.34 Å", "O3": "1 C at 1.23 Å", "O4, O6 and O7": "1 S at 1.46 to 1.49 Å", "N1": "1 H at 1.04 Å and 2 C at 1.34 Å (C–N–C 124°)", "N2": "2 H at 1.01 Å (117° apart) and 1 C at 1.36 Å", "S": "3 O (2 at 1.46 and 1 at 1.49 Å) and 1 C at 1.76 Å"}, "lowest_mixture_of_other_formulas": [{"formula": "(NH4)2SO4", "space_group": "Pna2_1", "share_of_atoms": 0.417, "formation_energy_eV_per_atom": -0.92, "structure_is_from": "the Materials Project"}, {"formula": "C", "share_of_atoms": 0.333}, {"formula": "H2O", "space_group": "R-3", "share_of_atoms": 0.25, "formation_energy_eV_per_atom": -1.067, "structure_is_from": "the Materials Project"}], "energy_above_that_mixture_meV_per_atom": 175}, "structure": {"cell": {"a": 6.946, "b": 8.349, "c": 12.105, "alpha": 78.61, "beta": 75.68, "gamma": 79.82}, "sites": [["C", "2i", 0.1522, -0.0014, 0.1011], ["C", "2i", 0.2233, 0.2506, 0.9814], ["C", "2i", 0.2196, 0.0331, 0.5849], ["C", "2i", 0.2293, 0.8371, 0.4529], ["C", "2i", 0.2386, 0.19, 0.6021], ["C", "2i", 0.2527, 0.9075, 0.0133], ["C", "2i", 0.2512, 0.0004, 0.4715], ["C", "2i", 0.2914, 0.3115, 0.5092], ["C", "2i", 0.3023, 0.1247, 0.3782], ["C", "2i", 0.3249, 0.1672, 0.8914], ["C", "2i", 0.3245, 0.2775, 0.3967], ["C", "2i", 0.3376, 0.9976, 0.9063], ["H", "2i", 0.0213, 0.4608, 0.2368], ["H", "2i", 0.0593, 0.2323, 0.1451], ["H", "2i", 0.0796, 0.9439, 0.1864], ["H", "2i", 0.195, 0.5646, 0.7639], ["H", "2i", 0.1632, 0.8166, 0.6463], ["H", "2i", 0.2012, 0.3829, 0.9764], ["H", "2i", 0.2109, 0.2149, 0.6896], ["H", "2i", 0.23, 0.6781, 0.1106], ["H", "2i", 0.2342, 0.7122, 0.3341], ["H", "2i", 0.3057, 0.4326, 0.5237], ["H", "2i", 0.3236, 0.1, 0.2914], ["H", "2i", 0.359, 0.6814, 0.9686], ["H", "2i", 0.3945, 0.2368, 0.8105], ["H", "2i", 0.4124, 0.9305, 0.836], ["O", "2i", 0.054, 0.5909, 0.8011], ["O", "2i", 0.169, 0.9179, 0.6769], ["O", "2i", 0.1869, 0.7235, 0.5328], ["O", "2i", 0.2065, 0.5574, 0.2797], ["O", "2i", 0.2578, 0.8233, 0.3431], ["O", "2i", 0.4358, 0.3562, 0.174], ["O", "2i", 0.4474, 0.4963, 0.7034], ["N", "2i", 0.1409, 0.1631, 0.0817], ["N", "2i", 0.2622, 0.7413, 0.0293], ["S", "2i", 0.3888, 0.4322, 0.2775]], "relaxed_in": "r²SCAN+rVV10", "before_relaxation": {"source": "a measured one from the Crystallography Open Database", "space_group": "P-1", "cell": {"a": 7.145, "b": 8.412, "c": 12.396, "alpha": 80.28, "beta": 74.43, "gamma": 82.72}, "sites": [["C", "2i", 0.1552, 0.0022, 0.1012], ["C", "2i", 0.2138, 0.2447, 0.9791], ["C", "2i", 0.2225, 0.05, 0.5757], ["C", "2i", 0.2365, 0.845, 0.4491], ["C", "2i", 0.2408, 0.208, 0.5902], ["C", "2i", 0.2518, 0.9101, 0.0163], ["C", "2i", 0.2552, 0.0111, 0.466], ["C", "2i", 0.2932, 0.3242, 0.4993], ["C", "2i", 0.3072, 0.1304, 0.3741], ["C", "2i", 0.3124, 0.1607, 0.8925], ["C", "2i", 0.3274, 0.285, 0.3899], ["C", "2i", 0.3298, 0.9948, 0.9097], ["H", "2i", 0.011, 0.444, 0.24], ["H", "2i", 0.07, 0.22, 0.134], ["H", "2i", 0.1018, 0.9511, 0.1737], ["H", "2i", 0.174, 0.59, 0.754], ["H", "2i", 0.18, 0.855, 0.64], ["H", "2i", 0.1999, 0.3573, 0.9678], ["H", "2i", 0.217, 0.2343, 0.6629], ["H", "2i", 0.233, 0.707, 0.101], ["H", "2i", 0.249, 0.732, 0.339], ["H", "2i", 0.3062, 0.4287, 0.5099], ["H", "2i", 0.3286, 0.1059, 0.3011], ["H", "2i", 0.341, 0.699, 0.981], ["H", "2i", 0.3677, 0.2163, 0.8218], ["H", "2i", 0.3939, 0.9383, 0.85], ["O", "2i", 0.0517, 0.603, 0.7936], ["O", "2i", 0.172, 0.9406, 0.6687], ["O", "2i", 0.1975, 0.735, 0.5264], ["O", "2i", 0.2254, 0.5527, 0.277], ["O", "2i", 0.2649, 0.8271, 0.342], ["O", "2i", 0.4362, 0.3542, 0.1725], ["O", "2i", 0.4409, 0.4943, 0.7135], ["N", "2i", 0.1386, 0.1632, 0.0794], ["N", "2i", 0.2679, 0.7458, 0.0336], ["S", "2i", 0.3955, 0.4336, 0.2721]]}}, "measured": ["Measured at 299 K: a = 7.145 Å, b = 8.412 Å, c = 12.396 Å, α = 80.28°, β = 74.43° and γ = 82.72° (Meng et al., Acta Crystallographica C, 2007; COD 2016224). The relaxed volume is 6.2% smaller. In the measured cell, the relaxed fractional coordinates put every atom but H within 0.21 Å of its measured place, and every H within 0.35 Å. A measured place of H is often rough, above all where it was found with X-rays, which hardly see H and put it too near the atom that it is bonded to."], "notes_on_the_results": {"notes": ["DFT reaches this structure both by itself and after a learned potential has taken the relaxation's first steps. No distortion of lower symmetry was looked for, except any that an order of spins or orbitals brings, so the crystal may be unstable against one.", "Its volume ends 6% smaller than in the measured structure from which it began. The calculation leaves out thermal and zero-point expansion.", "The strongest bonds, judged by their lengths, form separate C₇H₅O₆S, C₅H₇N₂ and H₂O groups, and the shortest contact between those is H–O at 1.62 Å. That joins two of one kind of part, and not parts of different kinds. Between atoms other than H it is O–O at 2.59 Å.", "No moments survive from a start with parallel spins.", "The band gap is indirect, from the zone-boundary point k = (0, 0, 0.5) to the zone-boundary point k = (0.5, 0.5, 0.5). The least direct gap lies at the zone-boundary point k = (0, 0.5, 0). Here k is in the reciprocal axes of the conventional cell."]}, "run_times": {"relaxation_and_ground_state": ["The learned potential PET-MAD, first guess at the structure, which DFT may not use (72 atoms): 74 s on 4 vCPUs (AMD EPYC).", "r²SCAN+rVV10 single point, 2 runs (72 atoms, 18 k-points, spin-polarised): 26 s each on 16 vCPUs (Intel Xeon).", "r²SCAN+rVV10 relaxation, 4 runs (72 atoms): from 12 s (18 k-points, 2 steps) to 48 s (18 k-points, 14 steps) on 16 vCPUs, summing to 1.7 min.", "r²SCAN+rVV10 single point with band energies, 2 runs (72 atoms, 18 k-points): 36 s (bands at 67 k-points) and 46 s (bands at 96 k-points) on 16 vCPUs (Intel Xeon).", "Together these used 68 vCPU-minutes."]}}